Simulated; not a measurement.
{"formula": "C20H10O4", "space_group": "P-1", "property": "electric field gradients and quadrupole couplings", "method": {"name": "r²SCAN+rVV10", "program": "dft", "known_error": "In our tests on 74 crystals, 83 quadrupole couplings of various elements lay typically 10% from the measured ones, and within 25% four times in five, though small ones can be far off."}, "notes": ["The gradients are for atoms at rest. Vzz is the tensor's principal value of largest size. A coupling is the size of eQVzz/h, for the isotope's tabulated quadrupole moment Q (Stone, IAEA, INDC(NDS)-0833, 2021). A site's number counts its element's sites in the structure's order.", "Our tests had no ²H. Where water or a CH₃, NH₃ or NH₄ group turns, a measured coupling is an average, and can be far smaller."], "caution": "Some of these results are doubtful; see the notes after them.", "structure": {"cell": {"a": 7.792, "b": 8.319, "c": 11.519, "alpha": 79.31, "beta": 79.3, "gamma": 69.03}, "sites": [["C", "2i", 0.0287, 0.2346, 0.3153], ["C", "2i", 0.0684, 0.7838, 0.439], ["C", "2i", 0.0949, 0.2496, 0.5102], ["C", "2i", 0.1353, 0.7975, 0.6361], ["C", "2i", 0.1423, 0.2479, 0.3884], ["C", "2i", 0.1635, 0.5192, 0.1295], ["C", "2i", 0.1782, 0.8094, 0.5124], ["C", "2i", 0.1957, 0.5378, -0.0006], ["C", "2i", 0.2076, 0.3074, 0.5689], ["C", "2i", 0.2481, 0.3338, 0.19], ["C", "2i", 0.2549, 0.97, 0.9815], ["C", "2i", 0.2925, 0.9903, 0.8573], ["C", "2i", 0.302, 0.2875, 0.317], ["C", "2i", 0.3338, 0.3788, 0.5061], ["C", "2i", 0.329, 0.418, 0.9368], ["C", "2i", 0.3674, 0.4016, 0.3759], ["C", "2i", 0.3752, 0.8439, 0.055], ["C", "2i", 0.4154, 0.2339, 0.119], ["C", "2i", 0.463, 0.8828, 0.8078], ["C", "2i", 0.4562, 0.2644, 0.9965], ["H", "2i", 0.1131, 0.7824, 0.3443], ["H", "2i", 0.1105, 0.6579, 0.954], ["H", "2i", 0.1245, 0.0537, 0.0222], ["H", "2i", 0.1789, 0.3059, 0.6647], ["H", "2i", 0.2271, 0.8101, 0.6911], ["H", "2i", 0.1915, 0.0848, 0.8041], ["H", "2i", 0.3045, 0.8354, 0.4721], ["H", "2i", 0.3353, 0.8264, 0.1506], ["H", "2i", 0.3512, 0.4422, 0.8403], ["H", "2i", 0.4053, 0.4332, 0.552], ["O", "2i", 0.0667, 0.6373, 0.1865], ["O", "2i", 0.0916, 0.2626, 0.1976], ["O", "2i", 0.4505, 0.4957, 0.3172], ["O", "2i", 0.4738, 0.1265, 0.3101]], "relaxed_in": "r²SCAN+rVV10", "starting_structure": "a measured one from the Crystallography Open Database"}, "values": {"sites": {"C1": {"Vzz_1e21_V_per_m2": -3.87, "asymmetry": 0.07}, "C2": {"Vzz_1e21_V_per_m2": 2.67, "asymmetry": 0.09}, "C3": {"Vzz_1e21_V_per_m2": 2.63, "asymmetry": 0.28}, "C4": {"Vzz_1e21_V_per_m2": 2.23, "asymmetry": 0.31}, "C5": {"Vzz_1e21_V_per_m2": -1.47, "asymmetry": 0.76}, "C6": {"Vzz_1e21_V_per_m2": 4.44, "asymmetry": 0.23}, "C7": {"Vzz_1e21_V_per_m2": 3.1, "asymmetry": 0.08}, "C8": {"Vzz_1e21_V_per_m2": 2.34, "asymmetry": 0.61}, "C9": {"Vzz_1e21_V_per_m2": 4.21, "asymmetry": 0.29}, "C10": {"Vzz_1e21_V_per_m2": 4.47, "asymmetry": 0.28}, "C11": {"Vzz_1e21_V_per_m2": 3.18, "asymmetry": 0.07}, "C12": {"Vzz_1e21_V_per_m2": 2.19, "asymmetry": 0.35}, "C13": {"Vzz_1e21_V_per_m2": 4.44, "asymmetry": 0.28}, "C14": {"Vzz_1e21_V_per_m2": 2.37, "asymmetry": 0.62}, "C15": {"Vzz_1e21_V_per_m2": 4.28, "asymmetry": 0.29}, "C16": {"Vzz_1e21_V_per_m2": 4.42, "asymmetry": 0.23}, "C17": {"Vzz_1e21_V_per_m2": 2.59, "asymmetry": 0.08}, "C18": {"Vzz_1e21_V_per_m2": -1.42, "asymmetry": 0.76}, "C19": {"Vzz_1e21_V_per_m2": -3.85, "asymmetry": 0.07}, "C20": {"Vzz_1e21_V_per_m2": 2.71, "asymmetry": 0.28}, "H1": {"Vzz_1e21_V_per_m2": 2.88, "asymmetry": 0.06, "isotope": "2H", "quadrupole_coupling_size_MHz": 0.199, "highest_NQR_line_MHz": 0.152}, "H2": {"Vzz_1e21_V_per_m2": 2.87, "asymmetry": 0.07, "isotope": "2H", "quadrupole_coupling_size_MHz": 0.198, "highest_NQR_line_MHz": 0.152}, "H3": {"Vzz_1e21_V_per_m2": 2.88, "asymmetry": 0.05, "isotope": "2H", "quadrupole_coupling_size_MHz": 0.199, "highest_NQR_line_MHz": 0.152}, "H4": {"Vzz_1e21_V_per_m2": 2.81, "asymmetry": 0.04, "isotope": "2H", "quadrupole_coupling_size_MHz": 0.194, "highest_NQR_line_MHz": 0.147}, "H5": {"Vzz_1e21_V_per_m2": 2.91, "asymmetry": 0.06, "isotope": "2H", "quadrupole_coupling_size_MHz": 0.201, "highest_NQR_line_MHz": 0.154}, "H6": {"Vzz_1e21_V_per_m2": 2.89, "asymmetry": 0.05, "isotope": "2H", "quadrupole_coupling_size_MHz": 0.2, "highest_NQR_line_MHz": 0.153}, "H7": {"Vzz_1e21_V_per_m2": 2.85, "asymmetry": 0.06, "isotope": "2H", "quadrupole_coupling_size_MHz": 0.197, "highest_NQR_line_MHz": 0.15}, "H8": {"Vzz_1e21_V_per_m2": 2.9, "asymmetry": 0.07, "isotope": "2H", "quadrupole_coupling_size_MHz": 0.2, "highest_NQR_line_MHz": 0.154}, "H9": {"Vzz_1e21_V_per_m2": 2.77, "asymmetry": 0.05, "isotope": "2H", "quadrupole_coupling_size_MHz": 0.191, "highest_NQR_line_MHz": 0.146}, "H10": {"Vzz_1e21_V_per_m2": 2.74, "asymmetry": 0.08, "isotope": "2H", "quadrupole_coupling_size_MHz": 0.19, "highest_NQR_line_MHz": 0.146}, "O1": {"Vzz_1e21_V_per_m2": -17.9, "asymmetry": 0.28, "Vzz_axis": "at 89° to its shortest bond (to C)", "isotope": "17O", "quadrupole_coupling_size_MHz": 11.1, "highest_NQR_line_MHz": 3.28}, "O2": {"Vzz_1e21_V_per_m2": 16.8, "asymmetry": 0.87, "Vzz_axis": "at 40° to its shortest bond (to C)", "isotope": "17O", "quadrupole_coupling_size_MHz": 10.4, "highest_NQR_line_MHz": 2.8}, "O3": {"Vzz_1e21_V_per_m2": -17.6, "asymmetry": 0.26, "Vzz_axis": "at 89° to its shortest bond (to C)", "isotope": "17O", "quadrupole_coupling_size_MHz": 10.9, "highest_NQR_line_MHz": 3.23}, "O4": {"Vzz_1e21_V_per_m2": 16.8, "asymmetry": 0.86, "Vzz_axis": "at 40° to its shortest bond (to C)", "isotope": "17O", "quadrupole_coupling_size_MHz": 10.4, "highest_NQR_line_MHz": 2.82}}}, "ground_state": {"method": "r²SCAN+rVV10", "program": "dft", "energy_above_hull_meV_per_atom": 311, "magnetic_order": "none"}, "notes_on_the_results": {"notes": ["By Löwdin's projections, O1's p orbital along the axis of Vzz holds 1.85 electrons, and the two across it 1.43 each on average; O3's p orbital along the axis of Vzz holds 1.85 electrons, and the two across it 1.43 each on average; O4's p orbital along the axis of Vzz holds 1.25 electrons, and the two across it 1.71 each on average. These counts move charge from anions to cations, so they compare only between sites with like neighbours, and to about 0.03 electron. In our tests such counts followed large changes of a gradient, but not always those of about 10%.", "Where the asymmetry is near 1, Vzz's sign and axis say little.", "The remaining notes are on the crystal's structure and ground state.", "In our tests on crystals of molecules, so narrow a gap in r²SCAN+rVV10 was typically 25 to 40% narrower than HSE06's, which may itself be too narrow."]}, "run_times": {"this_property": ["r²SCAN+rVV10 single point with electric field gradients (68 atoms, 60 k-points): 20 s on 16 vCPUs (AMD EPYC).", "r²SCAN+rVV10 single point (68 atoms, 60 k-points): 64 s on 16 vCPUs (Intel Xeon).", "Together these used 22 vCPU-minutes."]}}